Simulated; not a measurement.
{"formula": "LaVN2", "space_group": "C2", "property": "electric field gradients and quadrupole couplings", "method": {"name": "r²SCAN", "program": "dft", "known_error": "In our tests on 74 crystals, none a known magnet or with a U, 83 quadrupole couplings lay typically 10% from the measured ones, but small ones can be far off, and in four salts with nearly degenerate d orbitals Fe's Mössbauer splittings were mostly 1.6 to 3 times too large."}, "notes": ["The gradients are for atoms at rest. Vzz is the tensor's principal value of largest size. A coupling is the size of eQVzz/h, for the isotope's tabulated quadrupole moment Q (Stone, IAEA, INDC(NDS)-0833, 2021). A site's number counts its element's sites in the structure's order.", "The gradients are those of the magnetic state, whose order, uneven filling of the orbitals or slight distortion can give a site a gradient or an asymmetry that the structure's symmetry forbids. Where it makes a site's atoms differ, the largest is given. An NQR line leaves out the hyperfine field of that order, which would split it.", "The remaining notes are on the crystal's structure and ground state.", "r²SCAN can give a metal moments that are too large, or that the real one lacks, and can choose the wrong order."], "caution": "Some of these results are doubtful; see the notes after them.", "values": {"sites": {"La1": {"Vzz_1e21_V_per_m2": 7.01, "asymmetry": 0.58, "isotope": "139La", "quadrupole_coupling_size_MHz": 34.9, "highest_NQR_line_MHz": 7.22}, "La2": {"Vzz_1e21_V_per_m2": -8.55, "asymmetry": 0.83, "isotope": "139La", "quadrupole_coupling_size_MHz": 42.6, "highest_NQR_line_MHz": 8.44}, "V1": {"Vzz_1e21_V_per_m2": -5.3, "asymmetry": 0.25, "Vzz_axis": "at 83° to its shortest bond (to N)", "isotope": "51V", "quadrupole_coupling_size_MHz": 6.66, "highest_NQR_line_MHz": 1.42}, "V2": {"Vzz_1e21_V_per_m2": -6.62, "asymmetry": 0.24, "Vzz_axis": "at 86° to its shortest bond (to N)", "isotope": "51V", "quadrupole_coupling_size_MHz": 8.32, "highest_NQR_line_MHz": 1.77}, "N1": {"Vzz_1e21_V_per_m2": -2.36, "asymmetry": 0.65, "isotope": "14N", "quadrupole_coupling_size_MHz": 1.17, "highest_NQR_line_MHz": 1.06}, "N2": {"Vzz_1e21_V_per_m2": -2.02, "asymmetry": 0.26, "isotope": "14N", "quadrupole_coupling_size_MHz": 0.999, "highest_NQR_line_MHz": 0.816}, "N3": {"Vzz_1e21_V_per_m2": -2.86, "asymmetry": 0.49, "isotope": "14N", "quadrupole_coupling_size_MHz": 1.41, "highest_NQR_line_MHz": 1.23}}}, "structure": {"cell": {"a": 9.565, "b": 5.703, "c": 6.626, "beta": 90.18}, "sites": [["La", "2a", 0, 0, 0], ["La", "4c", 0.1715, 0.4837, 0.6611], ["V", "2b", 0, 0.0491, 0.5], ["V", "4c", 0.1974, 0.4522, 0.1576], ["N", "4c", 0.0746, 0.2479, 0.316], ["N", "4c", 0.1505, 0.9175, 0.6384], ["N", "4c", 0.2354, 0.7462, 0.0393]], "relaxed_in": "r²SCAN", "starting_structure": "a calculated one from the Alexandria database"}, "ground_state": {"method": "r²SCAN", "program": "dft", "energy_above_hull_meV_per_atom": 57, "magnetic_order": "antiferromagnetic"}, "notes_on_the_results": {"notes": ["By Löwdin's projections, V1's d orbitals hold 3.61 electrons, and dxy + dx²−y² − (dxz + dyz)/2 − dz² is +0.04, with z along the axis of Vzz; V2's d orbitals hold 3.62 electrons, and dxy + dx²−y² − (dxz + dyz)/2 − dz² is +0.09, with z along the axis of Vzz. These counts move charge from anions to cations, so they compare only between sites with like neighbours, and to about 0.03 electron. A positive imbalance makes Vzz more positive, but uneven p orbitals, which aren't counted, often outweigh it.", "At La1, La2, N1, N2 and N3, a coarser mesh of k-points may change the gradient by up to a quarter, or by 0.04 × 10²¹ V/m² where it is small.", "Where the asymmetry is near 1, Vzz's sign and axis say little.", "The remaining notes are on the crystal's structure and ground state.", "The crystal's relaxation began in space group P3_121 with 12 atoms in the primitive cell, and didn't keep that symmetry.", "Against the structure on which the magnetic orders were first compared, the lowest one's relaxation strains the crystal by up to 2.1% and shifts atoms by up to 0.20 Å."]}, "run_times": {"this_property": ["r²SCAN single point with electric field gradients, 2 runs (24 atoms, spin-polarised): 57 s (270 k-points) and 5.3 min (540 k-points) on 16 vCPUs (AMD EPYC).", "r²SCAN single point (24 atoms, 270 k-points, spin-polarised): 2.5 min on 16 vCPUs (AMD EPYC).", "Together these used 2.3 vCPU-hours."]}}